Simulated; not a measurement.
{"material": "amorphous SiO₂/largely crystalline HfO₂ with an oxide layer of 50% Al and 50% Ca", "family": "dipole layers between amorphous silica and largely crystalline hafnia", "design": {"dopant": "Ca", "codopant": "Al", "share": 50}, "added_cations_1e14_per_cm2": {"Al": 3.63, "Ca": 3.63}, "method": "Learned potentials made this structure. NEP89 quenched the two films, and PET-MAD relaxed them, and then, with every mass set to 25 u, melted the middle of the stack at 5000 K, held it at 3200 K for 4.5 ps, cooled it to 1400 K in 9 ps and then to 100 K, and relaxed it. r²SCAN at 500 eV (PAW, Γ point, dipole correction) then relaxed it for up to 12 steps, towards 0.12 eV/Å. Atoms tagged 0 stayed where the potentials put them, and those tagged 2 moved as one body. The undoped stacks' and crystalline oxides' values were calculated beforehand in the DFT code, with the same PAW files. A threshold shift is the vacuum step of a blank, which is the same stack with a layer of HfO₂, less this stack's.", "check_against_measurements": "This method missed its check: for six elements, differences between mean shifts were 0.32 V off, where 0.25 was allowed and predicting no change gives 0.44. That supports a large change's direction, and not its size. The other quantities are unchecked. Measured with Al alone, in other stacks: +40 mV for each 10¹⁴/cm² (Suarez-Segovia et al., IEEE Electron Device Letters), and +0.12 V for 0.56 nm of its oxide (Zheng et al., IEEE Transactions on Electron Devices, 2022). No measured shift was compared for Ca.", "limits": "There is no silicon channel, gate metal or fixed charge, and the layer was put at the interface by hand. The potentials have no explicit long-range electrostatics. PET-MAD's energies favour large dipoles more than r²SCAN's do, so it probably exaggerates differences between layers. The slab's free faces can set its gap. The melt's height is fixed by an assumed volume for each oxide, which the added thickness mostly repeats.", "note": "This is one small glass. Its step scatters from glass to glass by 0.6 to 1.2 V, depending on the layer, so only the mean of many is a prediction. A state's shares are as the DFT code divides it among the atoms, and another division would give other shares.", "zero_of_the_shifts": "The blank only adds HfO₂ to HfO₂, which should shift nothing, yet its vacuum step lies 0.26 ± 0.05 V from that of the stack with no layer, for an unknown cause. So the zero of these shifts is unsure by about that much, and those from the blank were mostly more negative than the measured ones.", "threshold_shift_of_all_cells_V": {"mean": -0.407, "standard_error": 0.08, "cells": 128, "mean_from_the_stack_with_no_layer": -0.143}, "r2SCAN": {"vacuum_step_hafnia_less_silica_eV": -1.645, "slab_gap_eV": 3.655, "highest_filled_state_shares": {"Si": 0.04, "O": 0.95, "Hf": 0.0, "Ca": 0.01, "Al": 0.0}, "lowest_empty_state_shares": {"Si": 0.0, "O": 0.39, "Hf": 0.61, "Ca": 0.0, "Al": 0.0}, "threshold_shift_V": 0.171, "largest_force_left_eV_per_angstrom": 0.502, "dopants": {"Al": {"effective_coordination_number": 3.95, "oxygen_bond_angstrom": 1.774, "share_of_its_oxygens_on_Si": 0.57, "share_of_its_oxygens_on_Hf": 0.43}, "Ca": {"effective_coordination_number": 4.01, "oxygen_bond_angstrom": 2.307, "share_of_its_oxygens_on_Si": 0.69, "share_of_its_oxygens_on_Hf": 0.31}}, "Si_O_Si_bridges": 42, "oxygens_on_one_Si": 12, "O_O_bonds": 0}, "structure_from_the_learned_potentials": {"cell_angstrom": [10.5, 10.5, 29.0], "elements": "Si Si O O O O O Si O O Si O O O Si O O O Si O O Si Si O O O O Si O O O O Si O Si O Si O Si O O O O O Si O Si Si Si O O Si Si O O O O O O Si O O O O O Si O Si Si O Si O O O O Hf O Hf Hf Hf O O O O O O Hf Hf Hf O O O Hf Hf Hf O O O O O Hf O O O O Hf Hf O O Hf O Hf O O O Hf Hf O O O Hf Hf O O Hf O Hf Hf O Hf O Hf O O O O O O O O O O O O O O Ca O Ca O O Ca O Al O O Al Ca Al O Al O", "tags": "000111010100000011001001000110110001111011011111100000000101101100010110222122122112112112122112112122221111222212121212121111222122111111112222111111111111111111", "positions_angstrom": [[7.484, 8.54, 6.458], [7.099, 0.85, 6.447], [1.597, 6.34, 6.116], [5.349, 9.753, 12.145], [5.585, 4.345, 12.461], [0.759, 8.913, 10.227], [4.735, 9.194, 9.125], [0.642, 8.519, 14.07], [6.748, 2.186, 5.58], [10.14, 0.512, 11.314], [2.865, 2.581, 6.583], [6.34, 3.605, 7.691], [8.898, 7.745, 6.505], [1.711, 3.65, 6.146], [1.023, 4.974, 6.758], [5.766, 0.5, 7.346], [6.972, 8.599, 13.959], [8.079, 3.832, 11.722], [5.43, 6.338, 6.222], [4.28, 2.982, 5.943], [6.135, 1.718, 12.229], [6.027, 9.98, 8.597], [9.657, 0.68, 8.277], [0.065, 3.048, 11.696], [5.428, 6.012, 7.837], [2.886, 7.628, 8.073], [1.308, 4.886, 8.36], [3.942, 4.493, 12.022], [1.365, 6.384, 10.602], [9.919, 5.189, 6.566], [6.594, 0.132, 9.975], [9.922, 5.512, 12.602], [6.574, 5.019, 8.474], [10.076, 2.051, 9.071], [5.82, 3.424, 6.15], [1.844, 1.739, 10.354], [5.618, 0.663, 11.212], [3.214, 3.78, 13.26], [1.639, 7.888, 11.112], [6.456, 7.503, 5.792], [4.318, 1.158, 10.29], [9.791, 4.912, 10.044], [7.07, 8.876, 8.006], [9.014, 8.43, 11.419], [6.843, 4.857, 11.605], [6.36, 4.968, 10.05], [9.599, 4.339, 11.544], [5.561, 9.37, 13.774], [9.827, 9.546, 10.633], [3.097, 2.569, 8.183], [2.08, 8.963, 5.987], [1.762, 10.338, 6.817], [2.645, 7.499, 6.468], [8.332, 1.097, 7.467], [2.472, 10.2, 8.261], [7.482, 9.965, 5.646], [10.321, 6.966, 8.516], [3.067, 8.446, 10.564], [4.007, 6.961, 5.779], [0.494, 5.79, 9.412], [1.309, 8.068, 12.635], [2.395, 1.121, 6.062], [9.219, 9.952, 9.2], [3.657, 3.685, 10.591], [0.201, 0.15, 7.146], [9.241, 6.435, 7.395], [7.943, 5.784, 8.086], [0.272, 1.832, 10.601], [3.154, 8.936, 8.995], [9.601, 7.771, 13.986], [3.268, 2.317, 9.824], [5.884, 4.93, 5.494], [5.484, 4.29, 21.489], [5.486, 7.79, 21.483], [8.011, 0.796, 21.684], [7.824, 9.7, 17.912], [8.008, 7.795, 21.68], [4.227, 0.79, 23.067], [2.328, 2.524, 17.346], [9.477, 4.292, 23.079], [2.757, 7.787, 21.674], [5.455, 0.199, 14.694], [1.351, 5.979, 19.87], [0.236, 0.803, 21.485], [9.428, 6.32, 18.974], [9.405, 9.365, 19.15], [4.228, 4.288, 23.072], [7.652, 2.722, 17.686], [2.474, 9.748, 18.189], [5.517, 2.542, 23.446], [9.008, 4.2, 17.664], [0.233, 4.29, 21.496], [9.477, 7.793, 23.068], [7.858, 5.952, 17.702], [10.444, 4.268, 19.25], [3.078, 2.536, 23.501], [1.057, 0.694, 17.68], [1.24, 4.454, 17.684], [0.269, 9.545, 23.43], [8.608, 9.385, 16.173], [1.645, 9.541, 21.962], [0.235, 7.789, 21.485], [2.761, 0.793, 21.676], [3.078, 9.538, 23.488], [7.317, 6.356, 12.041], [10.336, 0.984, 19.363], [5.264, 4.431, 19.331], [3.448, 1.067, 18.606], [8.327, 6.048, 23.5], [9.48, 0.794, 23.07], [5.488, 0.8, 21.487], [1.641, 2.54, 21.975], [1.337, 9.641, 19.907], [5.517, 9.541, 23.434], [8.81, 1.004, 17.86], [6.893, 6.043, 21.972], [2.641, 5.886, 18.044], [8.009, 4.293, 21.692], [3.912, 1.973, 16.188], [3.079, 6.043, 23.498], [5.527, 7.766, 19.422], [6.896, 9.545, 21.971], [1.255, 2.56, 19.636], [3.632, 3.979, 18.306], [5.182, 0.621, 19.405], [6.417, 4.493, 17.718], [4.226, 7.788, 23.062], [1.641, 6.037, 21.974], [8.33, 9.544, 23.498], [0.197, 7.797, 19.427], [0.268, 6.045, 23.446], [6.893, 2.544, 21.977], [4.185, 6.262, 19.335], [9.223, 2.651, 19.671], [4.139, 9.234, 19.3], [6.185, 2.487, 19.523], [6.687, 6.003, 19.845], [6.838, 7.839, 17.909], [6.652, 9.617, 19.855], [7.366, 2.45, 15.855], [8.329, 2.543, 23.506], [5.517, 6.042, 23.439], [0.269, 2.54, 23.449], [2.758, 4.289, 21.69], [3.584, 9.501, 16.469], [1.152, 2.648, 15.752], [5.161, 7.575, 11.355], [6.016, 0.342, 17.555], [10.074, 0.919, 15.693], [0.448, 10.054, 14.314], [1.604, 7.76, 15.112], [5.627, 2.556, 14.195], [3.569, 6.558, 16.477], [3.315, 7.961, 15.45], [3.762, 6.054, 11.807], [4.374, 8.312, 14.088], [8.925, 7.042, 12.475], [1.336, 4.192, 14.193], [4.698, 0.417, 16.248], [8.118, 6.566, 15.919], [8.212, 8.091, 15.084], [1.642, 7.838, 18.031]]}, "structure_after_r2SCAN": {"cell_angstrom": [10.5, 10.5, 29.0], "elements": "Si Si O O O O O Si O O Si O O O Si O O O Si O O Si Si O O O O Si O O O O Si O Si O Si O Si O O O O O Si O Si Si Si O O Si Si O O O O O O Si O O O O O Si O Si Si O Si O O O O Hf O Hf Hf Hf O O O O O O Hf Hf Hf O O O Hf Hf Hf O O O O O Hf O O O O Hf Hf O O Hf O Hf O O O Hf Hf O O O Hf Hf O O Hf O Hf Hf O Hf O Hf O O O O O O O O O O O O O O Ca O Ca O O Ca O Al O O Al Ca Al O Al O", "tags": "000111010100000011001001000110110001111011011111100000000101101100010110222122122112112112122112112122221111222212121212121111222122111111112222111111111111111111", "positions_angstrom": [[7.484, 8.54, 6.458], [7.099, 0.85, 6.447], [1.597, 6.34, 6.116], [5.022, 9.937, 12.087], [5.498, 4.454, 12.394], [0.727, 8.91, 10.24], [4.735, 9.194, 9.125], [0.476, 8.478, 14.13], [6.748, 2.186, 5.58], [10.155, 0.524, 11.315], [2.865, 2.581, 6.583], [6.34, 3.605, 7.691], [8.898, 7.745, 6.505], [1.711, 3.65, 6.146], [1.023, 4.974, 6.758], [5.766, 0.5, 7.346], [6.728, 8.956, 13.748], [8.017, 3.859, 11.702], [5.43, 6.338, 6.222], [4.28, 2.982, 5.943], [6.144, 1.786, 12.173], [6.027, 9.98, 8.597], [9.657, 0.68, 8.277], [-0.008, 3.066, 11.686], [5.428, 6.012, 7.837], [2.886, 7.628, 8.073], [1.308, 4.886, 8.36], [3.869, 4.622, 11.925], [1.307, 6.398, 10.633], [9.919, 5.189, 6.566], [6.558, 0.137, 9.989], [9.886, 5.522, 12.546], [6.574, 5.019, 8.474], [10.076, 2.051, 9.071], [5.82, 3.424, 6.15], [1.841, 1.841, 10.398], [5.56, 0.758, 11.165], [3.149, 3.838, 13.116], [1.605, 7.905, 11.148], [6.456, 7.503, 5.792], [4.315, 1.287, 10.226], [9.772, 4.895, 9.994], [7.07, 8.876, 8.006], [8.973, 8.46, 11.427], [6.802, 4.908, 11.59], [6.349, 4.996, 10.041], [9.525, 4.358, 11.487], [5.256, 9.634, 13.718], [9.808, 9.557, 10.637], [3.097, 2.569, 8.183], [2.08, 8.963, 5.987], [1.762, 10.338, 6.817], [2.645, 7.499, 6.468], [8.332, 1.097, 7.467], [2.472, 10.2, 8.261], [7.482, 9.965, 5.646], [10.321, 6.966, 8.516], [3.028, 8.459, 10.569], [4.007, 6.961, 5.779], [0.49, 5.795, 9.406], [1.171, 8.122, 12.66], [2.395, 1.121, 6.062], [9.202, 9.97, 9.21], [3.612, 3.832, 10.489], [0.201, 0.15, 7.146], [9.241, 6.435, 7.395], [7.943, 5.784, 8.086], [0.261, 1.847, 10.591], [3.154, 8.936, 8.995], [9.403, 7.788, 14.009], [3.242, 2.414, 9.802], [5.884, 4.93, 5.494], [4.642, 4.615, 21.171], [4.645, 8.116, 21.164], [7.17, 1.122, 21.365], [7.069, 9.992, 17.648], [7.167, 8.12, 21.362], [3.386, 1.115, 22.748], [1.658, 2.872, 17.088], [8.636, 4.618, 22.76], [1.916, 8.112, 21.355], [4.998, 0.482, 14.569], [0.56, 6.32, 19.554], [-0.605, 1.128, 21.167], [8.641, 6.658, 18.707], [8.585, 9.7, 18.967], [3.387, 4.613, 22.754], [7.026, 3.027, 17.426], [1.723, 10.077, 17.892], [4.676, 2.867, 23.128], [8.312, 4.558, 17.382], [-0.609, 4.615, 21.177], [8.636, 8.118, 22.749], [7.091, 6.258, 17.429], [9.691, 4.605, 18.932], [2.236, 2.861, 23.183], [0.338, 1.024, 17.411], [0.557, 4.811, 17.422], [-0.573, 9.87, 23.111], [8.174, 9.516, 16.076], [0.804, 9.866, 21.644], [-0.606, 8.114, 21.166], [1.92, 1.118, 21.358], [2.237, 9.863, 23.169], [7.289, 6.393, 12.052], [9.59, 1.28, 19.061], [4.54, 4.717, 19.03], [2.712, 1.421, 18.306], [7.486, 6.373, 23.182], [8.639, 1.119, 22.752], [4.646, 1.125, 21.169], [0.8, 2.865, 21.657], [0.54, 9.986, 19.582], [4.675, 9.866, 23.116], [8.116, 1.262, 17.575], [6.052, 6.368, 21.653], [1.915, 6.272, 17.934], [7.167, 4.619, 21.374], [3.258, 2.356, 15.91], [2.237, 6.368, 23.18], [4.59, 8.012, 18.952], [6.054, 9.87, 21.652], [0.494, 2.899, 19.351], [2.951, 4.401, 17.886], [4.431, 0.931, 19.122], [5.724, 4.729, 17.412], [3.384, 8.113, 22.743], [0.799, 6.363, 21.656], [7.488, 9.869, 23.18], [-0.624, 8.156, 19.124], [-0.574, 6.37, 23.128], [6.052, 2.869, 21.659], [3.309, 6.43, 19.406], [8.463, 2.975, 19.316], [3.322, 9.599, 19.055], [5.45, 2.806, 19.32], [5.865, 6.323, 19.467], [6.114, 8.155, 17.597], [5.824, 9.893, 19.521], [6.952, 2.706, 15.583], [7.488, 2.868, 23.187], [4.675, 6.367, 23.12], [-0.572, 2.865, 23.131], [1.916, 4.614, 21.371], [2.931, 9.949, 16.216], [0.523, 2.872, 15.48], [5.161, 7.704, 11.462], [5.338, 0.749, 17.297], [9.501, 1.063, 15.458], [0.253, 9.984, 14.51], [1.482, 7.626, 15.091], [5.322, 2.754, 13.997], [3.456, 7.393, 17.018], [3.079, 8.29, 15.509], [3.707, 6.187, 11.783], [4.181, 8.498, 14.162], [8.904, 7.05, 12.446], [1.135, 4.082, 13.814], [4.042, 0.822, 15.996], [7.386, 6.772, 15.619], [7.868, 8.284, 14.901], [0.844, 8.176, 17.733]]}, "run_times": ["melt and quench of 2 cells with the learned potential PET-MAD, 64 runs (162 atoms): 1,917 to 4,628 s each on 4 vCPUs (AMD EPYC, Intel Xeon).", "r²SCAN relaxation, 128 runs (162 atoms): 103 to 1,247 s each on 16 vCPUs (AMD EPYC, Intel Xeon).", "HSE06 single point, 4 runs (162 atoms): 404 to 486 s each on 16 vCPUs (AMD EPYC)."]}